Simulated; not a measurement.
{"formula": "TiTa2O6", "space_group": "P4_2/mnm", "property": "magnetic ground state among collinear orders", "method": {"name": "r²SCAN+U (U = 1.4 eV on Ti)", "program": "dft", "known_error": "On oxides and halides with a U in our tests, it told rightly whether a magnet has a net moment or is an antiferromagnet in 158 of 184, missed measured ordered moments by 0.3 μB on average, and gave an order to 10 of 11 that really have none."}, "notes": ["The moments are spins alone, and a site's is that within a sphere whose radius is about 0.4 of its atom's shortest bond.", "The values with spin–orbit coupling rest on a further run, with no atom moved and the spins started along c. All the others leave it out.", "A U can give moments to a compound with one d electron that really has none, as it does the metal SrVO₃, and VO₂, whose ions really pair."], "caution": "Some of these results are doubtful; see the notes after them.", "structure": {"cell": {"a": 4.814, "c": 9.145}, "sites": [["Ti", "2a", 0, 0, 0], ["Ta", "4e", 0, 0, 0.3292], ["O", "4f", 0.3139, 0.3139, 0], ["O", "8j", 0.2924, 0.2924, 0.3227]], "relaxed_in": "r²SCAN+U (U = 1.4 eV on Ti)", "starting_structure": "a calculated one from the Alexandria database"}, "values": {"magnetic_order": "antiferromagnetic", "kind_of_order_is_decided_in_this_method": true, "net_moment_μB_per_formula_unit": 0.0, "site_moments_μB": {"Ti": [1.15, -1.15], "Ta": [0.04, -0.04]}, "with_spin_orbit": {"sizes_of_spin_moments_μB": {"Ti": 1.15}}, "without_it_on_the_same_k_points": {"sizes_of_spin_moments_μB": {"Ti": 1.15}}, "list_of_orders": [{"order": "the ground state's order (spins opposed in half of the Ti–Ti pairs at 4.81 Å and half at 5.70 Å)", "energy_meV_per_magnetic_atom": -12.3}, {"order": "parallel spins", "energy_meV_per_magnetic_atom": 0}, {"order": "spins opposed in none of the Ti–Ti pairs at 4.81 Å and half at 5.70 Å", "energy_meV_per_magnetic_atom": 3.6}, {"order": "spins opposed in all of the Ti–Ti pairs at 4.81 Å and half at 5.70 Å", "energy_meV_per_magnetic_atom": 6.2}]}, "ground_state": {"method": "r²SCAN+U", "program": "dft", "energy_above_hull_meV_per_atom": 18}, "notes_on_the_results": {"notes": ["By their coarse meshes of k-points, the list's energies can be several meV off.", "Spins are opposed in half of the Ti–Ti pairs at 4.81 Å and in half at 5.70 Å. The spins form (100) layers 2.4 Å apart, two up and two down.", "This is the lowest state found from six collinear starts. The list's distances and energies, per Ti, are from rougher runs with fewer k-points, on the structure relaxed from parallel spins. With the full k-points, and relaxed only where that promised a gain, this state lies 12.3 meV per Ti below parallel spins. The list leaves out further states, from +8.5 up.", "The electrons with a U may settle in several states, and this is the lowest that a search found in this cell."]}}